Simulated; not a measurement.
{"formula": "SrTe", "space_group": "Fm-3m", "property": "point defect", "of": {"defect": "I on Te's site"}, "method": {"name": "r²SCAN+rVV10 supercell at one k-point, searched from several starting structures in PBEsol, corrected for its size, and set against HSE06's band edges", "program": "VASP 6.6.1, with our DFT code for the band edges and the permittivity, and pydefect 0.10.1 for the correction", "known_error": "Twenty donors' levels were 0.15 eV from measured ones on average, but the seven deeper than 0.1 eV were 0.4 off and the worst 1.4; formation energies were 0.5 eV off for Schottky and Frenkel pairs, nearly all in halides, and a like calculation of neutral oxygen vacancies was 0.8 eV off."}, "notes": ["Charges from +1 to −1 were calculated, in a supercell of 54 atoms whose images lie 14.1 Å apart. There, at one mean-value k-point, away from Γ, VASP relaxed nine defect structures with PBEsol, and then, with r²SCAN+rVV10, the best at each charge that the defect held. A relaxation stops, often at its first step in the second functional, once it is predicted to gain under 4 meV more in the first or 8 meV in the second, and that gain is counted. One that runs out of steps may have up to 50 meV left. The size correction (after Kumagai and Oba) uses a static permittivity of 10.2.", "The remaining notes are on the crystal's structure and ground state.", "The gap in r²SCAN+rVV10 is typically 20 to 30% too narrow, by our tests.", "With spin–orbit coupling a gap in r²SCAN+rVV10 is usually too narrow, so it needn't be nearer the real one than the gap without."], "caution": "Some of these results are doubtful; see the notes after them.", "values": {"host_band_gap_eV": 2.45, "stable_charges": [1, 0], "transition_levels": [{"charges": "+1/0", "above_valence_band_eV": 2.4, "below_conduction_band_eV": 0.05, "kind": "shallow donor"}], "formation_energy_with_fermi_level_at_valence_band_top_eV": {"+1": -2.41, "0": -0.01}, "formation_energy_with_fermi_level_in_mid_gap_eV": -1.19, "growth_for_these_energies": {"favours_the_defect": "most", "chemical_potentials_from_elements_at_0_K_eV": {"I": -2.92, "Te": -4.08}, "in_equilibrium_with": ["elemental Sr", "solid SrI₂ from the Materials Project"]}}, "structure": {"cell": {"a": 6.666}, "sites": [["Sr", "4a", 0, 0, 0], ["Te", "4b", 0.5, 0.5, 0.5]], "relaxed_in": "r²SCAN+rVV10", "starting_structure": "a calculated one from the Materials Project"}, "ground_state": {"method": "r²SCAN+rVV10", "program": "our DFT code", "energy_above_hull_meV_per_atom": 0, "magnetic_order": "none"}, "notes_on_the_results": {"notes": ["Aligned by the mean electrostatic potential, HSE06's valence-band top lies 0.26 eV below r²SCAN+rVV10's, and its conduction-band bottom 0.13 eV above r²SCAN+rVV10's, whose gap is 2.05 eV with the supercell's settings. These values leave out spin–orbit coupling, which narrows the ground state's gap by 0.27 eV. Unless it is said below, a deep level stays put while those edges move, so its depth changes by that edge's shift.", "The level (+1/0) is shallow: no deeper state of its electron was found by a search that began in PBEsol, and a hydrogen-like model with a calculated band mass of 0.35 free-electron masses binds it by roughly 0.046 eV.", "At a charge of +1, it has 6 Sr at 3.47 Å, where Te had 6 Sr at 3.33 Å.", "At a charge of −1 the extra electrons spread widely from each of the search's usual starting structures that settled in PBEsol, whose conduction band lies too low. So three distorted starting structures were relaxed again at a k-point where that band lies 0.23 eV higher. None gave a settled structure with those electrons localised in the gap. A DX centre isn't ruled out.", "I₂ is taken as no richer than at 1000 K and 1 bar, and all else is at 0 K. With the Fermi level less than 2.41 eV above the valence-band top its energy is below zero, so it would form until it had pushed the Fermi level back. When neutral it costs about nothing, so it mixes freely with the host.", "Only the nearest neighbours are listed, so longer bonds may be left out. HSE06 often makes so wide a gap too narrow, by a few tenths of an eV or, in the widest, by over 2 eV, so levels may lie further from one edge or both than is given, and one just inside the true gap may be missed. The edges' error also passes into the formation energies of charged states, and of those with a shallow or localised carrier."]}, "run_times": {"this_property": ["Our DFT code, r²SCAN single point, 2 runs (2 atoms): 5 s (8×8×8 k-mesh) and 6 s (5×5×5 k-mesh) on 4 vCPUs (AMD EPYC).", "Our DFT code, r²SCAN single point with band energies, 4 runs (2 atoms): from 4 s (5×5×5 k-mesh, bands at 6 k-points) to 6 s (5×5×5 k-mesh, bands at 12 k-points) on 4 vCPUs (AMD EPYC), summing to 21 s.", "Our DFT code, HSE06 single point with band energies (2 atoms, 5×5×5 k-mesh, bands at 1 k-point): 5 s on 16 vCPUs (AMD EPYC).", "Our DFT code, r²SCAN DFPT Γ-point phonons, permittivity and Born charges with their ground state (2 atoms, 6×6×6 k-mesh, further k-points of its own for the field's response): 11 s on 4 vCPUs (AMD EPYC).", "pydefect, finite-size charge corrections, 8 runs: 2 to 3 s each on 4 vCPUs (AMD EPYC), summing to 22 s.", "Its runs, timed or not, include those on the perfect crystal, and any on an element, but not those behind its hull of competing phases."]}}